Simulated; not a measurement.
{"formula": "Cu3POSe3", "space_group": "Cm", "property": "large polarons", "method": {"name": "r²SCAN, by Fröhlich's model and Feynman's solution of it, from the band masses, the Born charges and the vibrations at Γ", "program": "dft", "known_error": "In our tests on six simple semiconductors and halides, the electrons' coupling lay within 20% of the value that follows from measurements in five (listed by Devreese, arXiv:cond-mat/0004497) and was half of it in CuCl (whose measured phonon we took from memory), and holes, edges of d or f bands and compounds of Pb, Bi or Po weren't tested."}, "notes": ["Spin–orbit coupling is left out. Where an edge is made of the levels of Se, other than s levels, it can change that carrier's mass severalfold, and the other values change with the mass.", "Masses are in electron masses, at the polar phonons' energy from each band edge, and α is the Fröhlich coupling. The model leaves out short-range forces, which can trap a carrier whatever its α.", "Here k is in the reciprocal vectors of the cell that is given.", "The remaining notes are on the crystal's structure and ground state.", "r²SCAN binds monovalent Cu in oxides too weakly against divalent Cu and the metal, by about 0.1 eV for each Cu atom in our test against measurement. So it makes Cu₂O unstable against CuO and Cu, though the real one is stable.", "r²SCAN puts Cu's and Ag's filled d levels too high, so such a compound's gap is typically 0.6 to 1.1 eV too narrow, and can close."], "caution": "Some of these results are doubtful; see the notes after them.", "values": {"electron_frohlich_coupling": 0.338, "electron_polaron_binding_meV": 8.7, "electron_polaron_mass_m_e": 0.26, "hole_frohlich_coupling": 0.547, "hole_polaron_binding_meV": 14, "hole_polaron_mass_m_e": 0.67, "mean_longitudinal_polar_phonon_meV": 25}, "structure": {"cell": {"a": 8.215, "b": 7.454, "c": 6.353, "beta": 129.07}, "sites": [["Cu", "2a", 0, 0, 0], ["Cu", "4b", 0.1694, 0.282, 0.5932], ["P", "2a", 0.6441, 0, 0.1264], ["O", "2a", 0.5835, 0, 0.31], ["Se", "2a", 0.9981, 0, 0.364], ["Se", "4b", 0.0346, 0.264, 0.8372]], "relaxed_in": "r²SCAN", "starting_structure": "a calculated one from the Open Quantum Materials Database"}, "ground_state": {"method": "r²SCAN", "program": "dft", "energy_above_hull_meV_per_atom": 122, "magnetic_order": "none"}, "notes_on_the_results": {"notes": ["ε∞ is 9.00 and ε₀ is 12.0, and 1/ε∞ − 1/ε₀, as a mean over directions, is 0.0271. The longitudinal polar modes that screen most lie between 7 and 52 meV. One mean stands for them only roughly.", "Electrons, at Γ: the conductivity mass is 0.24, and α uses ⟨√m⟩² = 0.25. Summed over the polar modes, α is 0.34, and with a mean phonon of 26 meV the length √(ħ/2mω) is 24.2 Å. The polaron is bound by 8.7 meV, and its mass is 0.26. With the band's anisotropy, the coupling is taken to add to the polaron's mass as α = 0.38 would in a round band.", "Holes, at the zone-boundary point k = (1, 0, −0.5): the conductivity mass is 0.60, and α uses ⟨√m⟩² = 0.65. Summed over the polar modes, α is 0.55, and with a mean phonon of 26 meV the length √(ħ/2mω) is 15.2 Å. The polaron is bound by 14.1 meV, and its mass is 0.67. With the band's anisotropy, the coupling is taken to add to the polaron's mass as α = 0.61 would in a round band. By direction and band, the masses run from about 0.37 to 1.4 or more, so one mass stands for them only roughly.", "With so narrow a calculated gap, ε∞ and a light band's mass can be far off, and the polarons' values with them."]}, "run_times": {"this_property": ["r²SCAN DFPT Γ-point phonons, permittivity and Born charges with their ground state (8 atoms, 252 k-points, further k-points of its own for the field's response): 2.5 min on 16 vCPUs (AMD EPYC).", "r²SCAN single point with band energies, 2 runs (8 atoms, 150 k-points, bands at 105 k-points): 21 to 22 s each on 4 vCPUs (AMD EPYC).", "Together these used 43 vCPU-minutes."]}}